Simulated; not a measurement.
{"formula": "NbMnB", "space_group": "Pmma", "property": "a calculation that gave no result", "of": {"calculation": "magnetocrystalline anisotropy", "settings": {"functional": "r2SCAN", "self-consistent": false}}, "method": {"name": "magnetocrystalline anisotropy, for the crystal as relaxed in r²SCAN", "program": "dft"}, "notes": ["The remaining notes are on the crystal's structure and ground state.", "r²SCAN can give a metal moments that are too large, or that the real one lacks, and can choose the wrong order."], "structure": {"cell": {"a": 10.404, "b": 3.235, "c": 6.136}, "sites": [["Nb", "2e", 0.25, 0, 0.1397], ["Nb", "4i", 0.0477, 0, 0.7674], ["Mn", "2f", 0.25, 0.5, 0.7902], ["Mn", "4j", 0.1259, 0.5, 0.429], ["B", "2e", 0.25, 0, 0.5534], ["B", "4j", 0.0862, 0.5, 0.048]], "relaxed_in": "r²SCAN", "starting_structure": "a calculated one from the Alexandria database"}, "ground_state": {"method": "r²SCAN", "program": "dft", "energy_above_hull_meV_per_atom": 76, "magnetic_order": "ferrimagnetic"}, "notes_on_the_results": {"notes": ["The anisotropy is not settled, since the spins' response to spin–orbit coupling comes out unstable. An unstable response may be the method's fault, or the calculated collinear order may be no minimum.", "The remaining notes are on the crystal's structure and ground state.", "Another structure of this formula, one built by analogy with a form of NbFeB, in space group P-62m, lies 8 meV per atom below the crystal."]}, "run_times": {"this_calculation": ["r²SCAN single point with force-theorem magnetic anisotropy, stopped by an error, 3 runs (18 atoms, 216 k-points, spin-polarised): 67 s to 3.2 min each on 16 vCPUs (AMD EPYC), summing to 5.5 min."]}}